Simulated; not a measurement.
{"formula": "K3Sr2IrO6", "space_group": "C2/m", "property": "refractive index and optical absorption", "method": {"name": "r²SCAN by independent particles, moved to HSE06's gap, without excitons, local fields, phonons or spin–orbit coupling", "program": "dft", "known_error": "We have no test on magnets, and in our tests on 54 other crystals with direct gaps over 1.2 eV, it missed the refractive index measured below the gap by 3% on average."}, "notes": ["Spin–orbit coupling, which is left out, may change the gap and this spectrum.", "The onsets share the error of HSE06's gap. In our one test on a magnet of a 4d or 5d metal HSE06's gap was about 2 eV wider than the measured one, and in 44 magnetic insulators of 3d metals it missed by 0.7 eV on average.", "The remaining notes are on the crystal's structure and ground state.", "The ground state's two gaps alone don't show whether spin–orbit coupling has inverted the bands.", "With spin–orbit coupling a gap in r²SCAN is usually too narrow, unless the bands are inverted, so it needn't be nearer the real one than the gap without.", "The magnetic orders were compared without spin–orbit coupling, which is strong on Ir, and can change which is lowest.", "r²SCAN can choose the wrong magnetic order, or give one to a crystal that really has none."], "caution": "Some of these results are doubtful; see the notes after them.", "structure": {"cell": {"a": 6.054, "b": 10.487, "c": 6.413, "beta": 108.29}, "sites": [["K", "2a", 0, 0, 0], ["K", "4g", 0, 0.3352, 0], ["Sr", "4h", 0, 0.1688, 0.5], ["Ir", "2d", 0, 0.5, 0.5], ["O", "4i", 0.2948, 0, 0.6834], ["O", "8j", 0.2055, 0.3597, 0.693]], "relaxed_in": "r²SCAN", "starting_structure": "a calculated one, made by putting other elements into a structure from the Materials Project or the Crystallography Open Database and relaxing it with the learned potential PET-OMat"}, "values": {"refractive_index_at_long_wavelengths": 2.07, "electronic_permittivity": 4.27, "refractive_index_at_589_nm": 1.74, "refractive_index_at_589_nm_by_polarisation": {"along b": 1.29, "along a": 1.73, "perpendicular to the ab plane": 2.12}, "birefringence_at_long_wavelengths": 0.21, "birefringence_at_589_nm": 0.834, "abbe_number": null, "onset_of_direct_absorption_at_1_per_μm_eV": 1.73, "onset_above_band_gap_eV": 0.02, "onset_of_direct_absorption_at_10_per_μm_eV": 1.74, "direct_absorption_at_589_nm_per_μm": 0.84, "efficiency_of_an_ideal_solar_cell_0.5_μm_thick_by_direct_absorption_percent": 15.7}, "ground_state": {"method": "r²SCAN", "program": "dft", "energy_above_hull_meV_per_atom": 35, "magnetic_order": "antiferromagnetic"}, "notes_on_the_results": {"notes": ["Every transition is moved up by 1.28 eV, which makes the least direct gap 1.73 eV, as in HSE06. That is also its band gap, to within 0.02 eV.", "The transition across r²SCAN's least direct gap is weak: its Kane energy 2|p|²/m is 0.04 eV, as a mean over polarisations. No transition at that point up to 3.0 eV higher has a mean Kane energy of 1 eV. But absorption is strong just above that gap, so the transition across the least direct gap doesn't describe the edge.", "Some polarisation reaches 1 per μm at 1.73 eV, and each has done so by 2.58 eV. But they don't all reach it at once until 3.46 eV.", "Up to 9 eV, the mean ε₂, smoothed by 0.1 eV, has 6 peaks, of which the lowest in energy and the most prominent are 4.2 at 1.8 eV, 3.6 at 4.1 eV, 4.5 at 6.7 eV and 5.5 at 8.2 eV.", "Light of 589 nm lies above the direct gap, so the index there is the real part of a complex one, which we haven't tested and which can change fast with the wavelength. The mean index rises by 0.4584 from 656 to 486 nm, for an Abbe number of 1.6, which doesn't count, since the crystal absorbs at or near those wavelengths.", "Sunlight (AM1.5G) offers 22.2 mA/cm² above the band gap of 1.71 eV, of which a film 500 nm thick on a mirror, with no reflection at its front, absorbs 12.2. With only the radiative loss of a perfect absorber with that gap, a film's efficiency would be 15.7%. That is as uncertain as the absorption near the edge.", "The shift exceeds the gap that it corrects, so the strength of the absorption near the edge is uncertain. Where that absorption is strong, the index is uncertain too, even at long wavelengths. In a magnet one shift for all transitions is crude, and those within an ion's own shell, which colour many such crystals, are missing. If p, d or f levels of Ir form a band edge, spin–orbit coupling mixes them, which can brighten a weak or forbidden transition, though not one that parity forbids, and can shrink the spread between polarisations.", "HSE06 can hold up moments and open a false gap in a compound of a 4d or 5d metal that is really a metal, as many ruthenates and molybdates are.", "The remaining notes are on the crystal's structure and ground state.", "Without a U, the gap in r²SCAN of a compound with moments on an open d shell can be several times too narrow.", "By the formula's charges, its Ir has four 5d electrons, and in an octahedron spin–orbit coupling usually leaves such an ion with no moment (J = 0). So the real crystal may well have no moments on Ir, and no order of them. In our tests K₂OsBr₆ and Ba₂YIrO₆ kept their moments even with the coupling, though both are really non-magnetic (Warzanowski et al., doi:10.1103/PhysRevB.108.125120, 2023; and Hammerath et al., arXiv:1707.06027, 2017)."]}, "run_times": {"this_property": ["HSE06 single point with band energies (24 atoms, 24 k-points, bands at 8 k-points, spin-polarised): 34 s on 16 vCPUs (AMD EPYC).", "r²SCAN single point with independent-particle optics (24 atoms, 108 k-points, 209 bands, k·p interpolation between the k-points, spin-polarised): 68 s on 16 vCPUs (Intel Xeon).", "r²SCAN single point with independent-particle optics (24 atoms, 108 k-points, 1 k-point for the optics, 59 empty bands, spin-polarised): 80 s on 16 vCPUs (Intel Xeon).", "Together these used 49 vCPU-minutes."]}}